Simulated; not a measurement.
{"formula": "CsUPuO6", "space_group": "Imma", "property": "relaxed structure and formation energy", "method": {"name": "r²SCAN+U (U = 1 eV on uranium and 1 eV on Pu)", "program": "dft", "known_error": "On 18 oxides and halides of Np and Pu in our tests, each left out of the fit of its elements' energies, it missed measured formation enthalpies by 0.04 eV per atom on average, but, partly against estimated enthalpies, it put some halides 0.05 to 0.27 too low."}, "notes": ["A learned potential took the relaxation's first steps, and DFT finished it. No distortion of lower symmetry was looked for, except any that an order of spins or orbitals brings, so the crystal may be unstable against one.", "The values with spin–orbit coupling rest on a further run, with no atom moved and the spins started along c. All the others leave it out.", "The hull is built from a list of measured and predicted phases of these elements, in the same method. Most of those were relaxed by a learned potential and then loosely by DFT, which in a few left the potential's cell as it was.", "The energies of the metals with a U, and of O₂, F₂ and Cl₂, each have a shift that is fitted to measured formation enthalpies.", "The density takes Pu's mass number as 244.", "A label such as O1 counts that element's sites, in the structure's order.", "The formation energy is relative to bcc Cs, uranium's fitted energy, Pu's fitted energy and O₂'s fitted energy.", "Our list of phases has no other structure of this formula, so none was compared.", "The moments on plutonium are the spins alone, without the orbital moment, which opposes the spin and is usually as large or larger. The real moments on plutonium, and their order, may be quite different, or they may vanish.", "Uranium and plutonium have no stable isotopes, so this crystal is radioactive.", "The formation energy isn't corrected for spin–orbit coupling.", "In our tests on UO₂, CeO₂ and CeF₃, the gap in r²SCAN+U was about 1 to 3 eV too narrow (against the measured gaps in Chen and Kaltsoyannis, J. Phys. Chem. C 126, 11426, 2022; Lukens et al., Chemical Science, 2023; and Itoh et al., Journal of Luminescence, 2009).", "With spin–orbit coupling a gap in r²SCAN+U is usually too narrow, so it needn't be nearer the real one than the gap without.", "r²SCAN+U can choose the wrong magnetic order, or give one to a crystal that really has none."], "caution": "Some of these results are doubtful; see the notes after them.", "values": {"formation_energy_eV_per_atom": -2.977, "energy_above_hull_meV_per_atom": 52, "band_gap_eV": 1.38, "gap_is_direct": false, "least_direct_gap_eV": 1.4, "density_g_per_cm3": 6.79, "volume_Å3_per_atom": 19.31, "magnetic_order": "ferromagnetic", "kind_of_order_is_decided_in_this_method": false, "net_moment_μB_per_formula_unit": 3.0, "band_gap_with_spin_orbit_eV": 1.25, "dimensions_of_bonding": 3, "is_polar": false, "nearest_neighbours_Å": {"U–O": 2.06, "Pu–O": 2.09, "Cs–O": 3.38}, "neighbours": {"Cs": "18 O at 3.38 to 4.05 Å", "U": "6 O (4 at 2.06 and 2 at 2.12 Å) [UO₆ octahedron]", "Pu": "6 O (2 at 2.09 and 4 at 2.15 Å) [PuO₆ octahedron]", "O1": "2 Pu at 2.09 Å (137° apart) and 1 Cs at 3.38 Å", "O2": "2 U at 2.12 Å (141° apart) and 3 Cs (1 at 3.53 and 2 at 3.95 Å)", "O3": "1 U at 2.06 Å, 1 Pu at 2.15 Å and 3 Cs (1 at 3.46, 1 at 3.96 and 1 at 4.05 Å)"}, "shortest_distances_of_other_pairs_Å": {"Pu–Pu": 3.9, "U–Pu": 3.95, "U–U": 3.99}, "lowest_mixture_of_other_formulas": [{"formula": "Cs4U5O17", "space_group": "Pbcn", "share_of_atoms": 0.578, "formation_energy_eV_per_atom": -3.033}, {"formula": "PuO2", "space_group": "Fm-3m", "share_of_atoms": 0.267, "formation_energy_eV_per_atom": -3.613, "structure_is_from": "the Materials Project"}, {"formula": "CsPuO4", "space_group": "P2_1/c", "share_of_atoms": 0.133, "formation_energy_eV_per_atom": -2.352, "structure_is_by_analogy": true}, {"formula": "O2", "share_of_atoms": 0.022}], "energy_above_that_mixture_meV_per_atom": 52}, "structure": {"cell": {"a": 7.8, "b": 7.983, "c": 11.167}, "sites": [["Cs", "4e", 0, 0.25, 0.6206], ["U", "4a", 0, 0, 0], ["Pu", "4c", 0.25, 0.25, 0.25], ["O", "4e", 0, 0.25, 0.3182], ["O", "4e", 0, 0.25, 0.9368], ["O", "16j", 0.1879, 0.0572, 0.1227]], "relaxed_in": "r²SCAN+U (U = 1 eV on uranium and 1 eV on Pu)", "before_relaxation": {"source": "a calculated one from the Alexandria database", "space_group": "Imma", "cell": {"a": 7.833, "b": 8.001, "c": 11.23}, "sites": [["Cs", "4e", 0, 0.25, 0.6221], ["U", "4a", 0, 0, 0], ["Pu", "4c", 0.25, 0.25, 0.25], ["O", "4e", 0, 0.25, 0.3157], ["O", "4e", 0, 0.25, 0.9362], ["O", "16j", 0.1882, 0.0582, 0.1227]]}}, "notes_on_the_results": {"notes": ["Through its 6 O, U shares corners with 2 U (U–O–U 141°) and 4 Pu. Through its 6 O, Pu shares corners with 4 U and 2 Pu (Pu–O–Pu 137°). That count leaves out Cs.", "The magnetic order is undecided, since the lowest states are too close to rank with confidence.", "The gap depends on the order: in r²SCAN+U and on the same k-points, another state, with opposed spins and no net moment, has a gap that is 0.07 eV wider.", "An order of the f orbitals shifts atoms by up to 0.08 Å, which is averaged out in the structure that is given. Before that averaging, Pu has 6 O (2 at 2.09, 2 at 2.12 and 2 at 2.19 Å).", "Occupations of the f shells' natural orbitals, out of 1 for each spin, with U = 1 eV on Pu and 1 eV on uranium: U, majority 0.32, 0.30, 0.24, 0.16, 0.14, 0.13, 0.00 and minority 0.31, 0.29, 0.24, 0.15, 0.13, 0.12, 0.00; Pu, majority 0.98 × 3, 0.36, 0.32, 0.26, 0.02 and minority 0.22, 0.21, 0.17, 0.08, 0.06 × 2, 0.00. These 5f orbitals are found without spin–orbit coupling, which would mix them, so the real states are combinations of them.", "The electrons with a U may settle in several states, and this is the lowest that a search found in this cell. The orbitals with a U have less symmetry than the starting structure, and the atoms were free to follow.", "The band gap is indirect, from the zone-boundary point k = (0, 0.5, 0.5) to Γ. Both edges of the gap belong to the majority spin. The least direct gap within one spin lies at Γ. Here k is in the reciprocal axes of the conventional cell."]}, "run_times": {"relaxation_and_ground_state": ["The learned potential PET-OMat, first guess at the structure, which DFT may not use (18 atoms): 11 s on 4 vCPUs (AMD EPYC).", "r²SCAN+U single point, 13 runs: from 34 s (18 atoms, 16 k-points, spin-polarised, light settings) to 3.1 min (36 atoms, 8 k-points, spin-polarised, light settings) on 4 vCPUs, summing to 19 min.", "r²SCAN+U single point, 8 runs (spin-polarised): from 28 s (36 atoms, 15 k-points, light settings) to 3.2 min (36 atoms, 60 k-points) on 16 vCPUs (AMD EPYC), summing to 8.3 min.", "r²SCAN+U search for the lowest filling of the orbitals, 3 runs (18 atoms, 2×2×2 k-mesh, spin-polarised, light settings): 47 s to 4.3 min each on 4 vCPUs, summing to 7.2 min.", "r²SCAN+U relaxation, 5 runs (18 atoms, spin-polarised): from 76 s (3×3×3 k-mesh, 2 steps) to 5.0 min (3×3×3 k-mesh, 22 steps) on 16 vCPUs, summing to 11 min.", "r²SCAN+U single point with band energies, 3 runs (18 atoms, spin-polarised): from 26 s (16 k-points, bands at 16 k-points) to 2.5 min (120 k-points, bands at 68 k-points) on 16 vCPUs, summing to 4.0 min.", "r²SCAN+U+SOC single point with band energies, 2 runs (18 atoms, 16 k-points): 2.2 min (bands at 16 k-points) and 26 min (with a search for the band edges over many further k-points) on 16 vCPUs.", "Together these used 16 vCPU-hours."]}}